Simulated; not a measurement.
{"formula": "LiNb0.75Ta0.25O3", "space_group": "R3c", "property": "random alloy", "of": {"alloy": "LiNb1-xTaxO3", "x": 0.25}, "method": {"name": "r²SCAN on a special quasirandom cell of 120 atoms, at 0 K and without the entropy of mixing; the gap is HSE06's without spin–orbit coupling, self-consistent on one k-point, plus what a dense mesh adds in the end members, and with degenerate band edges averaged", "program": "The DFT code, and icet 4.0 for the arrangement", "known_error": "In our tests on 35 oxides of early transition metals to which it gave over 4 eV, HSE06's gap was always wider than the measured one, mostly an edge of absorption, by 1.0 eV on average; in 15 alloys, mostly of tetrahedral semiconductors, its bowing was 0.2 eV off on average."}, "notes": ["A point with no name holds a band edge of an end member, and in the alloy may lie on a valley's slope.", "In our tests two codes' mixing energies differed by up to 1.3 meV per atom, which here would be 0.03 eV in the interaction parameter.", "The distances are means over each shared site's 6 nearest atoms.", "The formation energy is relative to bcc Li, bcc Nb, bcc Ta and O₂ molecules.", "Our list of phases has no other structure of this formula, so none was compared.", "Coordinates of k are in the reciprocal axes of the conventional cell."], "structure": {"cell": {"a": 5.137, "c": 13.862}, "sites": [["Li", "6a", 0, 0, 0], [{"Nb": 0.75, "Ta": 0.25}, "6a", 0, 0, 0.2177], ["O", "18b", 0.0455, 0.3437, 0.2821]], "relaxed_in": "r²SCAN", "starting_structure": "one between the relaxed LiNbO3 and LiTaO3, both begun in the structure of LiNbO3, which is a measured one from the Crystallography Open Database"}, "values": {"band_gap_eV": 5.06, "band_gap_with_spin_orbit_eV": 5.02, "gap_type": "indirect", "valence_top_at": "near k = (0, 0, 0.43)", "conduction_bottom_at": "near k = (0.23, 0.38, 1)", "least_direct_gap_eV": 5.11, "gaps_to_the_conduction_edge_at_other_points_eV": {"Γ": 5.1, "near k = (0, 0.12, 0.01)": 5.14, "near k = (0.26, 0.27, 0.64)": 5.14, "zone-boundary point k = (0, 0.5, 1)": 5.18, "near k = (0.23, 0.13, 0.13)": 5.23}, "bowing_at_this_x_eV": 0.58, "bowing_with_spin_orbit_eV": 0.49, "end_members_gaps_in_this_structure_eV": {"LiNbO3": 5.03, "LiTaO3": 5.44}, "mixing_energy_meV_per_atom": 0.8, "interaction_parameter_eV_per_shared_site": 0.022, "formation_energy_eV_per_atom": -2.833, "density_g_per_cm3": 5.34, "volume_Å3_per_atom": 10.56, "volume_above_vegards_law_percent": 0.0, "mean_nearest_neighbour_distances_Å": {"Nb–O": 2.0, "Ta–O": 2.0}}, "measured": ["Measured on undoped LiNb0.75Ta0.25O3 (alloy, R3c): band gap 4.1 eV (diffuse reflectance)."], "ground_state": {"method": "r²SCAN", "program": "dft", "energy_above_hull_meV_per_atom": 1}, "notes_on_the_results": {"notes": ["The gap with spin–orbit coupling is HSE06's, less the 0.04 eV that the coupling takes from r²SCAN's gap in this cell.", "The bowing is of the gap from near k = (0, 0, 0.43) to near k = (0.23, 0.38, 1), which is 5.03 eV in LiNbO3 and 5.57 in LiTaO3.", "The structure is the supercell's average, in LiNbO3's symmetry, and the atoms lie up to 0.03 Å from its sites. A learned potential took the relaxation's first steps, and DFT finished it."]}, "run_times": {"this_property": ["r²SCAN single point, 6 runs (10 atoms): from 4 s (432 k-points) to 12 s (96 k-points) on 4 vCPUs, summing to 54 s.", "r²SCAN relaxation, 2 runs (10 atoms, 108 k-points): 10 s (6 steps) and 14 s (8 steps) on 4 vCPUs (AMD EPYC).", "r²SCAN relaxation (120 atoms, 2×2×2 k-mesh, 7 steps): 5.2 min on 16 vCPUs (AMD EPYC).", "r²SCAN single point with band energies, 8 runs (10 atoms): from 2 s (108 k-points, bands at 4 k-points) to 14 s (108 k-points, bands at 66 k-points) on 4 vCPUs, summing to 55 s.", "r²SCAN single point with band energies (120 atoms, 1 k-point, bands at 26 k-points): 4.8 min on 16 vCPUs (AMD EPYC).", "The learned potential PET-MAD, first guess at the structure, which DFT may not use (10 atoms): 11 s on 4 vCPUs (Intel Xeon).", "The learned potential PET-MAD, relaxations of the shaken end members, with the choice of their supercell (120 atoms): 39 s on 4 vCPUs (Intel Xeon).", "HSE06 single point with band energies, 4 runs (10 atoms, bands at 7 k-points): from 15 s (12 k-points) to 62 s (4×4×4 k-mesh) on 16 vCPUs, summing to 1.9 min.", "icet and the learned potential PET-MAD, search for a special quasirandom structure, and its relaxation to start DFT from (120 atoms): 30 s on 4 vCPUs (Intel Xeon).", "r²SCAN+SOC single point with band energies, 2 runs (10 atoms, 12 k-points, bands at 7 k-points): 26 to 29 s each on 4 vCPUs (Intel Xeon).", "r²SCAN+SOC single point with band energies (120 atoms, 1 k-point, bands at 2 k-points): 7.0 min on 16 vCPUs (AMD EPYC).", "HSE06 single point with unfolded bands (120 atoms, 1 k-point, bands at 7 k-points): 17 min on 16 vCPUs (AMD EPYC).", "Together these used 9.8 vCPU-hours.", "Its runs, timed or not, include those on its pure end members."]}}